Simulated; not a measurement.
{"formula": "K3PrEr2Se6", "space_group": "C2/m", "property": "relaxed structure and formation energy", "method": {"name": "r²SCAN+rVV10", "program": "our DFT code"}, "notes": ["A learned potential took the relaxation's first steps, and DFT finished it. No distortion of lower symmetry was looked for, except any that an order of spins or orbitals brings, so the crystal may be unstable against one.", "The hull is built from a list of measured and predicted phases of these elements, in the same method. Most of those were relaxed by a learned potential and then loosely by DFT, which in a few left the potential's cell as it was.", "A label such as K1 counts that element's sites, in the structure's order.", "The formation energy is relative to bcc K, double hcp Pr, hcp Er (taken without spin, though weak 5d moments would lower that metal by about 20 meV per atom in r²SCAN with 4f frozen) and trigonal Se.", "Our list of phases has no other structure of this formula, so none was compared.", "Pr and Er are calculated as trivalent, with their 4f electrons held in the core, so those moments and levels are left out. Their PAW files are pslibrary's, regenerated with an added f projector that was set by agreement with VASP.", "Holding 4f in the core leaves false steps in formation energy from one lanthanide to the next. The energy above the hull mostly cancels these steps. A frozen 4f shell overstates the lanthanides' contraction. In our r²SCAN tests against measured cells, insulators' volumes were typically 2% too large with Pr or Nd and 1 to 2% too small with Dy to Tm, against 0.5% too large with Y, La or Lu.", "The gap in r²SCAN+rVV10 is usually too narrow, but the 4f levels that are left out, above all Pr's and Tb's, can really lie inside a wide gap, and make the real one narrower still."], "structure": {"cell": {"a": 7.28, "b": 12.612, "c": 7.941, "beta": 107.83}, "sites": [["K", "2a", 0, 0, 0], ["K", "4g", 0, 0.3361, 0], ["Pr", "2d", 0, 0.5, 0.5], ["Er", "4h", 0, 0.167, 0.5], ["Se", "4i", 0.2236, 0, 0.7083], ["Se", "8j", 0.2427, 0.3271, 0.7092]], "relaxed_in": "r²SCAN+rVV10", "before_relaxation": {"source": "a calculated one from the Alexandria database", "space_group": "C2/m", "cell": {"a": 7.357, "b": 12.745, "c": 8.074, "beta": 107.72}, "sites": [["K", "2a", 0, 0, 0], ["K", "4g", 0, 0.3353, 0], ["Pr", "2d", 0, 0.5, 0.5], ["Er", "4h", 0, 0.1669, 0.5], ["Se", "4i", 0.2238, 0, 0.706], ["Se", "8j", 0.2414, 0.3276, 0.7063]]}}, "values": {"formation_energy_eV_per_atom": -2.036, "energy_above_hull_meV_per_atom": 6, "band_gap_eV": 2.22, "gap_is_direct": false, "least_direct_gap_eV": 2.69, "density_g_per_cm3": 5.1, "volume_Å3_per_atom": 28.92, "magnetic_order_without_4f_moments": "none", "dimensions_of_bonding": 3, "is_polar": false, "nearest_neighbours_Å": {"Er–Se": 2.86, "Pr–Se": 2.97, "K–Se": 3.21}, "neighbours": {"K1": "6 Se (2 at 3.21 and 4 at 3.31 Å) [KSe₆ octahedron, angles 78 to 102°]", "K2": "6 Se (2 at 3.23, 2 at 3.29 and 2 at 3.31 Å) [KSe₆ octahedron, angles 78 to 102°]", "Pr": "6 Se at 2.97 Å [PrSe₆ octahedron, angles 86 to 94°]", "Er": "6 Se at 2.86 Å [ErSe₆ octahedron, angles 85 to 92°]", "Se1": "2 Er at 2.86 Å, 1 Pr at 2.97 Å and 3 K (1 at 3.21 and 2 at 3.29 Å)", "Se2": "2 Er at 2.86 Å, 1 Pr at 2.97 Å and 3 K (1 at 3.23 and 2 at 3.31 Å)"}, "lowest_mixture_of_other_formulas": [{"formula": "KErSe2", "space_group": "R-3m", "share_of_atoms": 0.667, "formation_energy_eV_per_atom": -2.05, "structure_is_by_analogy": true}, {"formula": "KPrSe2", "space_group": "R-3m", "share_of_atoms": 0.333, "formation_energy_eV_per_atom": -2.027, "structure_is_by_analogy": true}], "energy_above_that_mixture_meV_per_atom": 6}, "notes_on_the_results": {"notes": ["Through its 6 Se, Pr shares edges with 6 Er. Through its 6 Se, Er shares edges with 3 Pr and 3 Er. That count leaves out K.", "No moments survive from a start with parallel spins.", "The band gap is indirect, from Γ to the zone-boundary point k = (0, 1, 0). The least direct gap lies at the zone-boundary point k = (0.5, 0.5, −0.5). Here k is in the reciprocal axes of the conventional cell."], "on_the_method": {"known_error": "On compounds with a large volume per atom in our tests, it missed measured formation enthalpies by 0.06 eV per atom and volumes by 1.7% on average. Its competing phases and elements may have used any of our builds. Put on one zero, their energies agreed within 0.13 meV per atom in nine of ten, but about one magnetic run in fifty ended in another state."}}, "run_times": {"relaxation_and_ground_state": ["The learned potential PET-OMat, first guess at the structure, which DFT may not use (12 atoms): 9 s on 4 vCPUs (AMD EPYC).", "Our DFT code, r²SCAN+rVV10 single point (12 atoms, 30 k-points, spin-polarised): 10 s on 4 vCPUs (AMD EPYC).", "Our DFT code, r²SCAN+rVV10 single point (12 atoms, 108 k-points): 11 s on 16 vCPUs (Intel Xeon).", "Our DFT code, r²SCAN+rVV10 relaxation (12 atoms, 30 k-points, 5 steps): 6 s on 16 vCPUs (AMD EPYC).", "Our DFT code, r²SCAN+rVV10 single point with band energies, 2 runs (12 atoms, 30 k-points): 11 s (bands at 69 k-points) and 11 s (bands at 47 k-points) on 16 vCPUs (Intel Xeon).", "Our DFT code, r²SCAN+rVV10 single point with band energies (12 atoms, 30 k-points, bands at 23 k-points): 9 s on 4 vCPUs (AMD EPYC).", "Together these used 12 vCPU-minutes."]}}